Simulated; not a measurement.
{"material": "HfNi₂Ga on In₂AsP(001)", "family": "metallic compounds on III–V and II–VI semiconductors", "design": {"semiconductor": "In2AsP", "face": "(001)", "contact": "HfNi2Ga"}, "name": "HfNi₂Ga on In₂AsP(001)", "semiconductor": "In2AsP", "semiconductor_face": "(001)", "contact": "HfNi2Ga", "contact_structure": "relaxed from COD 1523077", "contact_space_group": "Fm-3m", "spin": "none, so any magnetic order is left out", "terminating_element": null, "segregated_element": null, "method": "Periodic cells of alternating semiconductor and contact, each with two interfaces and its own orientation of the contact, which takes the strain. The learned potential PET-MAD chose each cell's endings and arrangement. Our DFT code then relaxed all but the semiconductor's middle in r²SCAN (PAW, 480 eV). A barrier joins r²SCAN's Fermi level to the bulk's HSE06 band edges through the electrostatic potential in that middle, with spin–orbit coupling in the valence edge. It and the interface energy are means of the cell's two interfaces. The interface energy is against the bulk semiconductor and the strained contact, whose strain energy is the learned potential's, at the chemical potentials given, which are in the middle of any range that is left free, and against the pure element for any added atoms. That with no reservoir has each cell at the potentials that favour it least, of those that the two crystals allow with the difference between the two mixed elements held as given. A relaxation has settled once its forces are under 0.12 eV/Å and the next step promises under 0.03 eV, or once they are under 0.35 eV/Å and two steps have gained under 0.03 eV.", "check_against_measurements": {"summary": "This method failed its comparison with measurements on such contacts. Against 47 published barriers of cleanly laid contacts on III–V crystals, nearly all pure metals and two on an antimony-covered face, it was 0.30 eV off (root mean square), and 0.19 eV too low on average. The difference between two contacts on one crystal was 0.22 eV off, which is worse than the 0.17 eV of predicting none, though the difference between two semiconductors under one metal did beat that. These compounds, the ordered alloys and interface energies are unchecked. So these values are this method's, and aren't known to be a real contact's.", "properties": {}}, "notes": ["arsenic's chemical potential is against its layers as r²SCAN relaxed them, which lie much further apart than in grey arsenic", "every interface is clean and at 0 K; the search lets the outer 3 to 4 Å of each crystal mix, which for a reactive metal can take up most or all of the contact, as that may be only 11 Å thick", "the search is short and can miss the lowest arrangement, and the barriers have no image lowering or band bending", "the k-mesh is shifted to leave out the zone's centre, so states at a band's very edge aren't sampled; a negative barrier means that the Fermi level lies in the band, and its size is rough", "VASP supplied the band edges' small steps from the k-mesh to the true extrema, and the spin–orbit shift", "the two mixed elements' chemical potentials differ as the energies of formation of InAs and InP do, or as nearly as the contact allows", "In₂AsP is an ordered crystal, which stands for the alloy with equal parts"], "caution": "Some of these results are doubtful; see the notes after them.", "electron_barrier_eV": -0.15, "hole_barrier_eV": 0.9, "hse06_band_gap_eV": 0.75, "interface_energy_J_per_m2": 0.4, "interface_energy_with_no_reservoir_J_per_m2": 1.08, "values_are": "means over the cells", "cells_without_a_result": 0, "barrier_standard_error_eV": 0.13, "barrier_standard_error_is": "from the difference between a cell's two interfaces", "chemical_potentials_against_the_elements_eV": {"In": -0.37, "As": -0.39, "P": -0.37, "Hf": -0.74, "Ni": -0.37, "Ga": -0.74}, "cells": [{"contact_face": "(100)", "contact_strains_percent": [-0.3, -0.3], "area_angstrom2": 36.1, "formula": "As10Ga7Hf10In18Ni15P10", "electron_barrier_eV": -0.18, "hole_barrier_eV": 0.93, "interface_energy_J_per_m2": 0.2, "rough_electron_barriers_at_the_semiconductors_upper_and_lower_faces_from_the_field_in_its_middle_eV": [-0.1, -0.26], "k_mesh": [4, 4, 1], "largest_force_eV_per_angstrom": 0.072, "relaxation_settled": true, "thickest_mixed_layer_angstrom": 0.8, "contact_atoms": 32, "contact_atoms_over_3.6_angstrom_from_the_semiconductors": 17, "structure_from_the_learned_potential": {"lattice_angstrom": [[4.247, 4.248, 0.0], [-4.247, 4.248, 0.0], [-0.023, 2.416, 40.797]], "species": ["Ga", "Ga", "Hf", "Hf", "Ni", "Ni", "Ni", "P", "Hf", "Hf", "In", "In", "As", "As", "In", "In", "P", "P", "In", "In", "As", "As", "In", "In", "P", "P", "In", "In", "As", "As", "In", "In", "P", "P", "In", "In", "As", "As", "In", "In", "P", "P", "In", "In", "As", "As", "Hf", "Hf", "Ga", "P", "Ni", "Ni", "Ni", "Ni", "Hf", "Ga", "Ga", "Hf", "Ni", "Ni", "Ni", "Ni", "Ga", "Ga", "Hf", "Hf", "Ni", "Ni", "Ni", "Ni"], "cartesian_positions_angstrom": [[2.186, 3.937, -16.146], [-2.19, 3.93, -16.147], [-0.004, 1.97, -16.22], [0.001, 5.961, -16.035], [2.22, 5.998, -14.672], [-2.223, 5.995, -14.676], [-0.003, 8.458, -14.51], [-0.002, 1.97, -13.454], [1.79, 3.881, -13.247], [-1.798, 3.882, -13.247], [-0.003, 6.19, -13.079], [-0.003, 0.092, -11.423], [-1.814, 4.271, -10.524], [1.806, 4.274, -10.526], [2.139, 2.16, -8.953], [2.109, 6.404, -8.951], [0.0, 6.372, -7.501], [0.0, 2.124, -7.501], [0.0, 0.0, -6.048], [0.0, 4.248, -6.048], [2.124, 4.248, -4.501], [-2.124, 4.248, -4.501], [2.124, 2.124, -2.952], [2.124, 6.372, -2.952], [0.0, 6.372, -1.5], [0.0, 2.124, -1.5], [0.0, 0.0, -0.047], [0.0, 4.248, -0.047], [2.124, 4.248, 1.5], [-2.124, 4.248, 1.5], [2.124, 2.124, 3.048], [2.124, 6.372, 3.048], [0.0, 6.372, 4.501], [0.0, 2.124, 4.501], [0.0, 0.0, 5.954], [0.0, 4.248, 5.954], [2.124, 4.248, 7.501], [-2.124, 4.248, 7.501], [2.117, 2.131, 9.044], [2.118, 6.366, 9.044], [-0.004, 6.412, 10.5], [-0.005, 2.067, 10.502], [-0.069, 4.241, 11.837], [-4.208, 4.238, 12.074], [1.966, 4.226, 13.492], [-1.962, 4.238, 13.711], [-1.843, 1.942, 15.316], [-1.862, 6.521, 15.332], [0.074, 4.236, 15.7], [4.138, 4.241, 16.048], [0.38, 2.09, 16.845], [0.399, 6.393, 16.802], [-2.238, 4.238, 17.063], [2.13, 4.24, 17.264], [-0.039, 4.26, 18.568], [-2.095, 6.358, 18.606], [-2.093, 2.127, 18.596], [-4.202, 4.224, 18.714], [2.07, 4.248, 20.051], [-2.07, 4.248, 20.16], [-0.057, 6.318, 20.162], [-0.05, 2.17, 20.092], [-4.271, 4.264, 21.635], [-0.008, 4.237, 21.645], [-2.136, 2.108, 21.64], [-2.172, 6.379, 21.645], [-0.029, 2.076, 23.234], [-0.027, 6.457, 23.069], [-2.215, 4.233, 23.15], [2.167, 4.235, 23.179]]}, "structure_relaxed_in_r2scan": {"lattice_angstrom": [[4.247, 4.248, 0.0], [-4.247, 4.248, 0.0], [-0.019, 2.431, 40.837]], "species": ["Ga", "Ga", "Hf", "Hf", "Ni", "Ni", "Ni", "P", "Hf", "Hf", "In", "In", "As", "As", "In", "In", "P", "P", "In", "In", "As", "As", "In", "In", "P", "P", "In", "In", "As", "As", "In", "In", "P", "P", "In", "In", "As", "As", "In", "In", "P", "P", "In", "In", "As", "As", "Hf", "Hf", "Ga", "P", "Ni", "Ni", "Ni", "Ni", "Hf", "Ga", "Ga", "Hf", "Ni", "Ni", "Ni", "Ni", "Ga", "Ga", "Hf", "Hf", "Ni", "Ni", "Ni", "Ni"], "cartesian_positions_angstrom": [[2.189, 3.924, -16.153], [-2.211, 3.917, -16.153], [-0.002, 1.957, -16.23], [0.003, 5.976, -16.057], [2.227, 5.972, -14.662], [-2.226, 5.974, -14.669], [-0.003, 8.507, -14.415], [-0.002, 1.983, -13.472], [1.809, 3.87, -13.249], [-1.819, 3.872, -13.247], [-0.003, 6.182, -13.112], [-0.003, 0.071, -11.433], [-1.815, 4.296, -10.525], [1.81, 4.295, -10.526], [2.137, 2.179, -8.96], [2.11, 6.425, -8.96], [0.0, 6.372, -7.501], [0.0, 2.124, -7.501], [0.0, 0.0, -6.048], [0.0, 4.248, -6.048], [2.124, 4.248, -4.501], [-2.124, 4.248, -4.501], [2.124, 2.124, -2.952], [2.124, 6.372, -2.952], [0.0, 6.372, -1.5], [0.0, 2.124, -1.5], [0.0, 0.0, -0.047], [0.0, 4.248, -0.047], [2.124, 4.248, 1.5], [-2.124, 4.248, 1.5], [2.124, 2.124, 3.048], [2.124, 6.372, 3.048], [0.0, 6.372, 4.501], [0.0, 2.124, 4.501], [0.0, 0.0, 5.954], [0.0, 4.248, 5.954], [2.124, 4.248, 7.501], [-2.124, 4.248, 7.501], [2.141, 2.135, 9.044], [2.142, 6.36, 9.045], [0.024, 6.39, 10.49], [0.024, 2.095, 10.492], [-0.032, 4.243, 11.887], [-4.158, 4.241, 12.005], [2.095, 4.24, 13.416], [-1.962, 4.238, 13.744], [-1.847, 1.906, 15.305], [-1.845, 6.569, 15.303], [0.003, 4.24, 15.778], [4.077, 4.234, 16.112], [0.398, 2.089, 16.739], [0.4, 6.382, 16.739], [-2.268, 4.248, 17.054], [2.06, 4.237, 17.254], [-0.097, 4.227, 18.559], [-2.134, 6.353, 18.586], [-2.144, 2.123, 18.589], [-4.257, 4.236, 18.715], [1.996, 4.248, 20.029], [-2.126, 4.251, 20.159], [-0.051, 6.285, 20.152], [-0.051, 2.163, 20.156], [-4.282, 4.269, 21.641], [-0.022, 4.24, 21.669], [-2.154, 2.094, 21.651], [-2.174, 6.393, 21.65], [-0.034, 2.095, 23.191], [-0.043, 6.477, 23.088], [-2.217, 4.237, 23.185], [2.189, 4.236, 23.227]]}}, {"contact_face": "(100)", "contact_strains_percent": [-0.3, -0.3], "area_angstrom2": 90.2, "formula": "As26Ga25Hf26In45Ni51P25", "electron_barrier_eV": -0.11, "hole_barrier_eV": 0.86, "interface_energy_J_per_m2": 0.6, "rough_electron_barriers_at_the_semiconductors_upper_and_lower_faces_from_the_field_in_its_middle_eV": [-0.37, 0.14], "k_mesh": [4, 4, 1], "largest_force_eV_per_angstrom": 0.099, "relaxation_settled": true, "thickest_mixed_layer_angstrom": 0.3, "contact_atoms": 102, "contact_atoms_over_3.6_angstrom_from_the_semiconductors": 72, "structure_from_the_learned_potential": {"lattice_angstrom": [[-8.495, 4.248, 0.0], [-4.247, -8.496, 0.0], [-2.381, 2.665, 44.054]], "species": ["Ni", "Ni", "Ni", "Ni", "Ni", "Ni", "Ni", "Ni", "Ni", "Ni", "Ga", "Ga", "Ga", "Ga", "Ga", "Hf", "Hf", "Hf", "Hf", "Hf", "Ni", "Ni", "Ni", "Ni", "Ni", "Ni", "Ni", "P", "Ni", "P", "P", "Ni", "Ni", "P", "As", "P", "In", "In", "In", "In", "In", "As", "As", "As", "As", "As", "In", "In", "In", "In", "In", "P", "P", "P", "P", "P", "In", "In", "In", "In", "In", "As", "As", "As", "As", "As", "In", "In", "In", "In", "In", "P", "P", "P", "P", "P", "In", "In", "In", "In", "In", "As", "As", "As", "As", "As", "In", "In", "In", "In", "In", "P", "P", "P", "P", "P", "In", "In", "In", "In", "In", "As", "As", "As", "As", "As", "In", "In", "In", "In", "In", "P", "P", "P", "P", "P", "In", "In", "In", "In", "In", "Hf", "As", "As", "As", "As", "As", "Ni", "Hf", "Hf", "Hf", "Hf", "Ga", "Ga", "Ga", "Ga", "Hf", "Ga", "Ni", "Ni", "Ni", "Ni", "Ni", "Ni", "Ni", "Ni", "Ni", "Ni", "Hf", "Hf", "Hf", "Hf", "Ga", "Ga", "Ga", "Ga", "Ga", "Hf", "Ni", "Ni", "Ni", "Ni", "Ni", "Ni", "Ni", "Ni", "Ni", "Ni", "Ga", "Ga", "Ga", "Ga", "Ga", "Hf", "Hf", "Hf", "Hf", "Hf", "Ni", "Ni", "Ni", "Ni", "Ni", "Ni", "Ni", "Ni", "Ni", "Ni", "Ga", "Ga", "Ga", "Ga", "Ga", "Hf", "Hf", "Hf", "Hf", "Hf"], "cartesian_positions_angstrom": [[-9.616, 0.691, -17.941], [-7.575, -5.84, -17.842], [-6.794, 0.156, -17.901], [-3.845, -0.32, -17.871], [-6.259, 3.106, -17.749], [-0.744, -0.72, -17.751], [-4.851, -6.485, -17.554], [-7.126, -2.961, -17.64], [-4.253, -3.054, -17.7], [-9.778, -2.938, -17.384], [-5.101, 1.419, -16.483], [-2.464, -1.936, -16.476], [-5.654, -4.531, -16.32], [-8.38, -1.278, -16.292], [-11.84, -3.882, -16.296], [-2.762, -5.13, -16.503], [-5.443, -1.412, -16.058], [-2.336, 0.969, -16.004], [-8.079, 1.525, -16.019], [-8.534, -4.411, -15.739], [-0.73, -0.716, -14.832], [-3.862, -3.264, -14.893], [-4.517, -6.713, -14.648], [-6.546, 3.197, -14.583], [-10.461, -2.746, -14.698], [-6.44, -3.365, -14.315], [-3.17, -0.948, -14.232], [-6.477, -5.61, -14.181], [-9.499, -0.433, -14.264], [-6.212, 1.059, -14.254], [-1.623, -2.582, -14.145], [-4.203, 1.831, -14.101], [-7.04, -0.926, -14.032], [-3.143, -5.214, -13.911], [-8.536, -2.646, -13.47], [-5.01, -1.872, -13.415], [-12.644, -4.123, -12.551], [-8.61, -4.985, -12.033], [-4.111, 0.318, -11.988], [-8.497, -0.1, -11.902], [-4.32, -4.019, -11.933], [-10.735, -4.282, -10.618], [-1.902, 0.021, -10.61], [-6.485, -4.318, -10.492], [-6.302, 0.031, -10.456], [-2.147, -4.181, -10.396], [-6.406, 2.164, -8.935], [-10.625, -2.163, -8.974], [-6.342, -6.426, -8.946], [-6.38, -2.149, -8.957], [-2.104, -2.022, -8.934], [-8.495, -6.372, -7.501], [-8.495, -2.124, -7.501], [-4.247, -6.372, -7.501], [-4.247, -2.124, -7.501], [-8.495, 2.124, -7.501], [-8.495, -4.248, -6.048], [-8.495, 0.0, -6.048], [-4.247, -4.248, -6.048], [-4.247, 0.0, -6.048], [0.0, 0.0, -6.048], [-10.618, -4.248, -4.501], [-10.618, 0.0, -4.501], [-6.371, -4.248, -4.501], [-6.371, 0.0, -4.501], [-2.124, 0.0, -4.501], [-6.371, 2.124, -2.952], [-10.618, -2.124, -2.952], [-6.371, -6.372, -2.952], [-6.371, -2.124, -2.952], [-2.124, -2.124, -2.952], [-8.495, -6.372, -1.5], [-8.495, -2.124, -1.5], [-4.247, -6.372, -1.5], [-4.247, -2.124, -1.5], [-8.495, 2.124, -1.5], [-8.495, -4.248, -0.047], [-8.495, 0.0, -0.047], [-4.247, -4.248, -0.047], [-4.247, 0.0, -0.047], [0.0, 0.0, -0.047], [-10.618, -4.248, 1.5], [-10.618, 0.0, 1.5], [-6.371, -4.248, 1.5], [-6.371, 0.0, 1.5], [-2.124, 0.0, 1.5], [-6.371, 2.124, 3.048], [-10.618, -2.124, 3.048], [-6.371, -6.372, 3.048], [-6.371, -2.124, 3.048], [-2.124, -2.124, 3.048], [-8.495, -6.372, 4.501], [-8.495, -2.124, 4.501], [-4.247, -6.372, 4.501], [-4.247, -2.124, 4.501], [-8.495, 2.124, 4.501], [-8.495, -4.248, 5.954], [-8.495, 0.0, 5.954], [-4.247, -4.248, 5.954], [-4.247, 0.0, 5.954], [0.0, 0.0, 5.954], [-10.618, -4.248, 7.501], [-10.618, 0.0, 7.501], [-6.371, -4.248, 7.501], [-6.371, 0.0, 7.501], [-2.124, 0.0, 7.501], [-6.333, 2.13, 8.973], [-10.566, -2.12, 9.072], [-6.348, -6.353, 9.059], [-6.447, -2.143, 9.062], [-2.137, -2.131, 8.997], [-4.264, -2.358, 10.414], [-4.288, 1.942, 10.463], [-8.45, 2.34, 10.407], [-4.209, -6.322, 10.502], [-8.506, -2.168, 10.683], [-8.38, 0.223, 11.638], [-4.184, -0.283, 11.773], [-4.313, -8.365, 11.983], [-4.207, -4.305, 12.077], [-8.934, -5.713, 12.804], [-8.426, -2.208, 13.344], [-2.201, 0.024, 13.453], [-6.317, -0.363, 13.435], [-10.347, 0.088, 13.516], [-6.528, -4.273, 13.537], [-10.713, -3.686, 13.629], [-7.295, -6.514, 14.559], [-5.723, -2.38, 15.405], [-7.831, 0.676, 15.472], [-11.038, -1.557, 15.548], [-8.802, -4.704, 15.646], [-4.811, 0.701, 15.728], [-2.315, -2.82, 15.724], [-5.694, -5.333, 15.869], [-11.688, -4.459, 15.884], [-1.939, 0.092, 16.03], [-8.358, -1.976, 16.104], [-8.866, 2.382, 16.907], [-3.996, -1.359, 16.859], [-6.25, 2.166, 17.064], [-4.064, -4.011, 17.029], [-4.233, -6.843, 17.198], [-7.543, -6.304, 17.176], [-6.55, -0.711, 17.277], [-9.553, -0.187, 17.329], [-7.012, -3.611, 17.392], [-10.089, -3.1, 17.463], [-2.357, -2.558, 18.577], [-4.753, 0.574, 18.641], [-11.791, -4.567, 18.705], [-5.692, -5.316, 18.766], [-5.293, -2.366, 18.765], [-8.768, -4.873, 18.74], [-7.805, 1.028, 18.724], [-11.266, -1.356, 18.76], [-1.884, 0.304, 18.843], [-8.301, -1.88, 18.935], [-4.356, -7.024, 20.255], [-3.58, -1.033, 20.359], [-6.957, -3.644, 20.274], [-6.087, 2.267, 20.17], [-9.675, 0.027, 20.13], [-7.471, -6.521, 20.248], [-6.447, -0.542, 20.208], [-10.116, -3.302, 20.18], [-9.235, 2.77, 20.331], [-3.956, -3.931, 20.257], [-11.695, -4.472, 21.767], [-2.326, -2.745, 21.8], [-5.684, -5.262, 21.735], [-4.841, 0.683, 21.768], [-8.264, -1.886, 21.788], [-8.737, -4.867, 21.767], [-7.864, 1.073, 21.716], [-11.172, -1.481, 21.733], [-1.875, 0.302, 21.808], [-5.316, -2.273, 21.794], [-7.288, -6.418, 23.359], [-6.632, -0.537, 23.258], [-9.896, -3.128, 23.317], [-9.209, 2.689, 23.33], [-3.986, -4.039, 23.166], [-6.214, 2.336, 23.27], [-9.497, -0.221, 23.33], [-4.471, -6.814, 23.301], [-3.488, -1.065, 23.288], [-7.023, -3.634, 23.206], [-1.838, 0.342, 24.792], [-5.285, -2.234, 24.708], [-8.702, -4.896, 24.802], [-7.92, 1.076, 24.809], [-11.177, -1.5, 24.782], [-11.692, -4.412, 24.689], [-2.431, -2.855, 24.889], [-5.634, -5.117, 24.884], [-4.854, 0.687, 24.694], [-8.166, -1.936, 24.833]]}, "structure_relaxed_in_r2scan": {"lattice_angstrom": [[-8.495, 4.248, 0.0], [-4.247, -8.496, 0.0], [-2.357, 2.691, 44.086]], "species": ["Ni", "Ni", "Ni", "Ni", "Ni", "Ni", "Ni", "Ni", "Ni", "Ni", "Ga", "Ga", "Ga", "Ga", "Ga", "Hf", "Hf", "Hf", "Hf", "Hf", "Ni", "Ni", "Ni", "Ni", "Ni", "Ni", "Ni", "P", "Ni", "P", "P", "Ni", "Ni", "P", "As", "P", "In", "In", "In", "In", "In", "As", "As", "As", "As", "As", "In", "In", "In", "In", "In", "P", "P", "P", "P", "P", "In", "In", "In", "In", "In", "As", "As", "As", "As", "As", "In", "In", "In", "In", "In", "P", "P", "P", "P", "P", "In", "In", "In", "In", "In", "As", "As", "As", "As", "As", "In", "In", "In", "In", "In", "P", "P", "P", "P", "P", "In", "In", "In", "In", "In", "As", "As", "As", "As", "As", "In", "In", "In", "In", "In", "P", "P", "P", "P", "P", "In", "In", "In", "In", "In", "Hf", "As", "As", "As", "As", "As", "Ni", "Hf", "Hf", "Hf", "Hf", "Ga", "Ga", "Ga", "Ga", "Hf", "Ga", "Ni", "Ni", "Ni", "Ni", "Ni", "Ni", "Ni", "Ni", "Ni", "Ni", "Hf", "Hf", "Hf", "Hf", "Ga", "Ga", "Ga", "Ga", "Ga", "Hf", "Ni", "Ni", "Ni", "Ni", "Ni", "Ni", "Ni", "Ni", "Ni", "Ni", "Ga", "Ga", "Ga", "Ga", "Ga", "Hf", "Hf", "Hf", "Hf", "Hf", "Ni", "Ni", "Ni", "Ni", "Ni", "Ni", "Ni", "Ni", "Ni", "Ni", "Ga", "Ga", "Ga", "Ga", "Ga", "Hf", "Hf", "Hf", "Hf", "Hf"], "cartesian_positions_angstrom": [[-9.664, 0.632, -17.952], [-7.656, -5.818, -17.824], [-6.829, 0.122, -17.915], [-3.853, -0.326, -17.891], [-6.219, 3.11, -17.697], [-0.77, -0.708, -17.723], [-4.844, -6.436, -17.588], [-7.172, -3.003, -17.652], [-4.207, -3.154, -17.729], [-9.77, -2.959, -17.365], [-5.134, 1.372, -16.458], [-2.48, -1.954, -16.492], [-5.673, -4.538, -16.323], [-8.387, -1.266, -16.325], [-11.839, -3.877, -16.289], [-2.761, -5.173, -16.484], [-5.475, -1.489, -16.141], [-2.371, 0.974, -16.043], [-8.09, 1.515, -16.034], [-8.566, -4.426, -15.691], [-0.762, -0.726, -14.878], [-3.818, -3.259, -14.884], [-4.544, -6.687, -14.702], [-6.613, 3.194, -14.499], [-10.495, -2.764, -14.633], [-6.48, -3.372, -14.318], [-3.219, -0.908, -14.259], [-6.479, -5.616, -14.169], [-9.526, -0.404, -14.318], [-6.215, 1.077, -14.264], [-1.667, -2.545, -14.085], [-4.181, 1.771, -14.089], [-7.048, -0.905, -14.098], [-3.149, -5.216, -13.883], [-8.542, -2.596, -13.448], [-5.065, -1.871, -13.485], [-12.571, -4.124, -12.636], [-8.626, -4.98, -12.085], [-4.056, 0.244, -11.997], [-8.502, -0.1, -11.932], [-4.359, -4.043, -11.952], [-10.737, -4.277, -10.614], [-1.841, 0.024, -10.607], [-6.505, -4.309, -10.495], [-6.289, 0.04, -10.483], [-2.156, -4.178, -10.417], [-6.406, 2.16, -8.947], [-10.624, -2.154, -8.984], [-6.339, -6.426, -8.958], [-6.384, -2.134, -8.97], [-2.1, -2.022, -8.947], [-8.495, -6.372, -7.501], [-8.495, -2.124, -7.501], [-4.247, -6.372, -7.501], [-4.247, -2.124, -7.501], [-8.495, 2.124, -7.501], [-8.495, -4.248, -6.048], [-8.495, 0.0, -6.048], [-4.247, -4.248, -6.048], [-4.247, 0.0, -6.048], [0.0, 0.0, -6.048], [-10.618, -4.248, -4.501], [-10.618, 0.0, -4.501], [-6.371, -4.248, -4.501], [-6.371, 0.0, -4.501], [-2.124, 0.0, -4.501], [-6.371, 2.124, -2.952], [-10.618, -2.124, -2.952], [-6.371, -6.372, -2.952], [-6.371, -2.124, -2.952], [-2.124, -2.124, -2.952], [-8.495, -6.372, -1.5], [-8.495, -2.124, -1.5], [-4.247, -6.372, -1.5], [-4.247, -2.124, -1.5], [-8.495, 2.124, -1.5], [-8.495, -4.248, -0.047], [-8.495, 0.0, -0.047], [-4.247, -4.248, -0.047], [-4.247, 0.0, -0.047], [0.0, 0.0, -0.047], [-10.618, -4.248, 1.5], [-10.618, 0.0, 1.5], [-6.371, -4.248, 1.5], [-6.371, 0.0, 1.5], [-2.124, 0.0, 1.5], [-6.371, 2.124, 3.048], [-10.618, -2.124, 3.048], [-6.371, -6.372, 3.048], [-6.371, -2.124, 3.048], [-2.124, -2.124, 3.048], [-8.495, -6.372, 4.501], [-8.495, -2.124, 4.501], [-4.247, -6.372, 4.501], [-4.247, -2.124, 4.501], [-8.495, 2.124, 4.501], [-8.495, -4.248, 5.954], [-8.495, 0.0, 5.954], [-4.247, -4.248, 5.954], [-4.247, 0.0, 5.954], [0.0, 0.0, 5.954], [-10.618, -4.248, 7.501], [-10.618, 0.0, 7.501], [-6.371, -4.248, 7.501], [-6.371, 0.0, 7.501], [-2.124, 0.0, 7.501], [-6.356, 2.129, 8.992], [-10.569, -2.126, 9.084], [-6.36, -6.357, 9.072], [-6.467, -2.136, 9.071], [-2.132, -2.129, 9.008], [-4.272, -2.372, 10.392], [-4.299, 1.946, 10.458], [-8.465, 2.33, 10.422], [-4.222, -6.349, 10.492], [-8.52, -2.19, 10.665], [-8.455, 0.207, 11.659], [-4.215, -0.294, 11.743], [-4.293, -8.373, 12.02], [-4.244, -4.328, 12.062], [-8.92, -5.777, 12.84], [-8.399, -2.244, 13.338], [-2.235, 0.059, 13.399], [-6.344, -0.321, 13.431], [-10.425, 0.072, 13.523], [-6.514, -4.242, 13.589], [-10.677, -3.709, 13.652], [-7.244, -6.471, 14.575], [-5.706, -2.326, 15.423], [-7.805, 0.685, 15.508], [-11.048, -1.568, 15.58], [-8.81, -4.724, 15.677], [-4.779, 0.734, 15.756], [-2.304, -2.814, 15.742], [-5.659, -5.284, 15.904], [-11.681, -4.457, 15.916], [-1.925, 0.091, 15.972], [-8.357, -1.978, 16.092], [-8.876, 2.404, 16.908], [-3.958, -1.314, 16.861], [-6.264, 2.156, 17.064], [-4.016, -3.983, 17.083], [-4.271, -6.896, 17.223], [-7.435, -6.318, 17.208], [-6.538, -0.7, 17.304], [-9.588, -0.164, 17.32], [-7.022, -3.603, 17.411], [-10.081, -3.121, 17.474], [-2.348, -2.543, 18.599], [-4.765, 0.608, 18.649], [-11.758, -4.582, 18.738], [-5.646, -5.274, 18.786], [-5.286, -2.322, 18.763], [-8.743, -4.873, 18.755], [-7.825, 1.047, 18.757], [-11.252, -1.383, 18.777], [-1.87, 0.304, 18.8], [-8.313, -1.847, 18.927], [-4.384, -7.065, 20.276], [-3.56, -0.989, 20.358], [-6.959, -3.609, 20.258], [-6.051, 2.284, 20.243], [-9.679, 0.06, 20.156], [-7.424, -6.547, 20.242], [-6.452, -0.518, 20.235], [-10.089, -3.308, 20.234], [-9.235, 2.787, 20.362], [-3.915, -3.881, 20.236], [-11.696, -4.462, 21.801], [-2.328, -2.726, 21.839], [-5.686, -5.254, 21.741], [-4.832, 0.685, 21.808], [-8.253, -1.879, 21.792], [-8.684, -4.87, 21.794], [-7.856, 1.094, 21.762], [-11.193, -1.445, 21.719], [-1.89, 0.294, 21.874], [-5.29, -2.28, 21.776], [-7.251, -6.379, 23.412], [-6.592, -0.599, 23.293], [-9.933, -3.123, 23.276], [-9.206, 2.7, 23.37], [-4.022, -4.039, 23.211], [-6.196, 2.386, 23.318], [-9.484, -0.224, 23.326], [-4.471, -6.799, 23.312], [-3.533, -1.086, 23.349], [-6.97, -3.606, 23.288], [-1.844, 0.36, 24.848], [-5.296, -2.244, 24.747], [-8.706, -4.848, 24.831], [-7.892, 1.064, 24.83], [-11.193, -1.486, 24.76], [-11.714, -4.385, 24.74], [-2.402, -2.872, 24.901], [-5.611, -5.136, 24.95], [-4.83, 0.723, 24.732], [-8.208, -1.922, 24.861]]}}], "notes_on_the_results": {"notes": ["in cells 1 and 2 the two interfaces together are rich in the semiconductor's anions, as the search could choose among a face's endings and add atoms; a real contact with fewer to draw on could have another barrier", "at electron barriers under 0.10 eV the Fermi level is inside r²SCAN's own conduction band, whose electrons may hold the barrier up", "the search could add or remove atoms at the chemical potentials given, as if from a reservoir, and the interface energy includes what that gained; had the two crystals been their only source, with pure elements left over or the alloy's proportions shifted, the same cells would give 1.08 J/m², or less if those elements reacted in turn", "along (001) this ordered alloy is a stack of pure planes, and the search tried only three of each face's four endings, so which parent compound's layer meets the contact, and a surplus of up to a plane, may come from that limit or from only a slight preference"]}, "run_times": ["structure search with the learned potential PET-MAD, 2 runs (70 to 198 atoms): 589 to 1,172 s each on 16 vCPUs (AMD EPYC).", "r²SCAN relaxation in our DFT code (70 atoms): 49 s on 16 vCPUs (AMD EPYC).", "r²SCAN single point in our DFT code (70 atoms): 223 s on 16 vCPUs (AMD EPYC).", "r²SCAN relaxation in our DFT code (198 atoms): 986 s on 60 vCPUs (Intel Xeon).", "r²SCAN single point in our DFT code (198 atoms): 418 s on 60 vCPUs (AMD EPYC)."]}